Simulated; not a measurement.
{"formula": "KCrS2", "space_group": "R-3m", "property": "magnetic ordering temperature, exchange couplings and magnons", "method": {"name": "r²SCAN fit to collinear orders' energies, with a classical Monte Carlo", "program": "The DFT code and UppASD 6.0.2", "known_error": "On insulators in our tests, it came within a quarter of the measured ordering temperature for 8 of 17, and was mostly too high."}, "notes": ["These values belong to the calculated collinear order, which may well not be the real one, and another order would have others.", "The couplings are from the energies of collinear orders, with the relaxed crystal held. 14 runs were made, in cells of up to 16 atoms. The k-meshes have 30 to 64 points.", "The model leaves out anisotropy, which can hold a collinear order against a small gain.", "The Curie–Weiss temperature is much rougher than an ordering temperature, and can have the wrong sign where couplings compete.", "A coupling's neighbours are the number of such pairs that an atom of its first site has, on average.", "With the same couplings, quantum spins S would have mean-field and Curie–Weiss temperatures (S + 1)/S times as large as these classical ones.", "For Cr, Mn, Fe and Ni, r²SCAN's couplings are about 1.2 to 2.2 times too strong (judging by Alaei et al., arXiv:2504.15764). Classical spins order too low, which partly hides that in the temperature.", "The remaining notes are on the crystal's structure and ground state.", "r²SCAN can choose the wrong magnetic order, or give one to a crystal that really has none."], "caution": "Some of these results are doubtful; see the notes after them.", "values": {"curie_temperature_K": null, "mean_field_temperature_K": 223, "curie_weiss_temperature_K": 221, "model_keeps_the_order": false, "magnon_bandwidth_meV": null, "mean_spins_with_what_they_induce_μB": {"Cr": 3.0}, "chief_couplings": [{"pair": "Cr–Cr", "distance_Å": 3.65, "neighbours": 6, "J_meV": 11.0}, {"pair": "Cr–Cr", "distance_Å": 7.3, "neighbours": 6, "J_meV": -1.5}, {"pair": "Cr–Cr", "distance_Å": 7.39, "neighbours": 6, "J_meV": -0.05}]}, "measured": ["The measured magnetic order is antiferromagnetic, with ferromagnetic layers stacked antiferromagnetically along c, at low temperature (quoted by Ushakov et al., arXiv:1210.1337, 2012).", "The measured Néel temperature is 38 K (quoted by Ushakov et al., arXiv:1210.1337, 2012).", "The measured Weiss temperature is 112 K (quoted by Ushakov et al., arXiv:1210.1337, 2012).", "A real order can be non-collinear, or repeat over a longer distance than any of the few arrangements that are calculated.", "A measured Weiss temperature is the intercept of a fit, and depends on the range that is fitted and on the crystal field as well as on the exchange.", "Measured: Curie-Weiss temperature 116 K."], "structure": {"cell": {"a": 3.649, "c": 21.251}, "sites": [["K", "3a", 0, 0, 0], ["Cr", "3b", 0, 0, 0.5], ["S", "6c", 0, 0, 0.2261]], "relaxed_in": "r²SCAN", "starting_structure": "a measured one from the Crystallography Open Database"}, "ground_state": {"method": "r²SCAN", "program": "dft", "energy_above_hull_meV_per_atom": 0, "magnetic_order": "ferromagnetic", "kind_of_order_is_decided_in_this_method": false}, "notes_on_the_results": {"notes": ["They are fitted to E = −Σ J e·e over pairs of unit vectors, so a positive J favours parallel spins. There are 4 couplings, out to 7.4 Å, which take in those of longer bonds. Of the couplings, 1 is too small to tell from none, and taken as none. The fit misses the energies by 0.11 meV per spin, where those energies span 44 meV per spin.", "All of one atom's couplings add up to: Cr +57.0 meV.", "Cooled in UppASD, the model ends in another collinear order, 0.28 meV per spin below this order. That gain is 1.0% of the cooled state's energy. In that state the Cr–Cr pairs at 7.39 Å that are parallel in this order have a mean cosine of −1.00.", "In a classical Monte Carlo (UppASD) the cooled state orders at 97 K, against 223 K in mean field. Since that state isn't the collinear order that was calculated, only the mean-field figure, which is nearly the same for both, is given as a value. In one direction its order has next to no stiffness, since its layers or chains are hardly coupled or since couplings cancel, and a lone layer or chain of such spins never quite orders. So the Monte Carlo's figure is only an estimate: the temperature at which the order spreads across the finite sample that was simulated, or across one of its layers. Whether and where the real crystal orders would depend on its anisotropy and on quantum fluctuations, which are left out.", "The remaining notes are on the crystal's structure and ground state.", "The magnetic order is undecided, since the lowest states are too close to rank with confidence.", "The gap depends on the order: in r²SCAN and on the same k-points, another state, with opposed spins and no net moment, has a gap that is 0.19 eV wider.", "Without a U, the gap in r²SCAN of a compound with moments on an open d shell can be several times too narrow."]}, "run_times": {"this_property": ["r²SCAN single point, 14 runs (spin-polarised): from 7 s (8 atoms, 64 k-points) to 15 s (16 atoms, 30 k-points) on 4 vCPUs (AMD EPYC), summing to 2.4 min.", "UppASD, classical Heisenberg Monte Carlo temperature scan with the model's ground state (1 spin and 9 couplings per cell, supercells of some thousands of spins): 27 s on 16 vCPUs (Intel Xeon).", "Together these used 17 vCPU-minutes."]}}